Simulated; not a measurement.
{"material": "amorphous Sn₅₉In₄₁ oxide", "nominal_atomic_percent": {"In": 14.67, "O": 64.22, "Sn": 21.11}, "how_its_cells_were_made": "The learned potential PET-MAD-S 1.6 cooled 6 melts of about 100 atoms (starting temperature 3300 to 3800 K) at 73 to 250 K/ps, with its pressure corrected to DFT's, to 45% of their starting temperature, and then to 300 K in a few ps. VASP, in r²SCAN+rVV10 without spin, then relaxed each glass's atoms and volume at 0 K. Springs kept the hot anions from pairing. So fast a quench leaves more disorder than a real glass has, and the composition may really crystallise or unmix.", "cell": "Number 1 of 6. One cell's values scatter about the glass's.", "atoms_in_the_cell": {"In": 14, "O": 63, "Sn": 21}, "structure": {"method": "A learned potential's quench, last relaxed in r²SCAN+rVV10 by our DFT code.", "cubic_cell_side_angstrom": 10.861, "positions_angstrom": {"In": [[1.33, 5.6, 6.71], [4.52, 9.93, 10.55], [10.6, 5.93, 9.94], [4.3, 9.79, 3.27], [1.26, 8.37, 4.76], [1.89, 3.28, 9.97], [4.51, 6.0, 7.81], [3.93, 6.28, 0.05], [4.96, 3.66, 2.27], [2.15, 1.06, 7.57], [9.42, 5.58, 4.78], [7.34, 0.64, 9.06], [6.45, 3.8, 4.88], [7.44, 10.27, 1.01]], "O": [[3.07, 10.7, 1.1], [3.45, 5.46, 1.96], [2.32, 9.17, 3.18], [4.16, 3.7, 4.23], [2.62, 8.42, 6.52], [0.24, 10.49, 1.63], [8.79, 5.9, 0.5], [8.07, 6.99, 3.45], [3.54, 9.89, 8.68], [0.77, 4.31, 8.3], [3.49, 8.25, 0.59], [3.29, 5.66, 6.16], [9.19, 4.31, 9.17], [1.06, 9.54, 10.22], [1.66, 3.51, 2.92], [8.79, 9.34, 7.03], [2.46, 2.7, 6.11], [1.18, 4.92, 0.18], [5.87, 4.74, 6.69], [6.81, 5.71, 9.36], [8.89, 0.16, 10.46], [0.8, 10.23, 7.75], [6.02, 3.89, 0.54], [8.43, 8.42, 0.99], [5.96, 6.75, 0.81], [3.02, 6.99, 9.06], [10.3, 8.6, 3.34], [0.26, 10.24, 5.07], [5.75, 5.41, 3.48], [5.77, 0.87, 10.53], [0.63, 7.27, 1.14], [8.43, 6.14, 6.65], [5.98, 9.28, 2.16], [0.48, 1.77, 9.05], [10.34, 5.54, 2.84], [0.14, 1.75, 6.38], [8.34, 4.03, 4.04], [3.52, 0.2, 6.22], [0.15, 4.35, 5.52], [1.89, 6.36, 3.93], [6.54, 9.25, 10.12], [3.65, 2.78, 0.85], [9.09, 7.41, 9.27], [3.32, 2.03, 9.06], [4.06, 4.61, 9.53], [5.77, 1.96, 5.7], [1.96, 1.17, 3.93], [6.18, 10.68, 7.54], [5.55, 9.79, 5.06], [6.53, 2.51, 3.08], [8.89, 2.9, 0.9], [0.52, 7.11, 8.26], [4.6, 7.66, 3.86], [8.37, 0.4, 2.52], [10.26, 1.85, 3.51], [8.55, 3.45, 6.65], [6.84, 2.95, 9.09], [1.09, 1.91, 0.61], [4.31, 1.06, 3.14], [5.48, 7.77, 7.46], [8.65, 0.37, 5.12], [10.76, 7.07, 5.76], [8.97, 1.15, 7.91]], "Sn": [[9.55, 7.61, 7.34], [10.04, 10.83, 6.65], [8.48, 2.47, 2.78], [10.85, 0.45, 10.59], [4.96, 2.77, 10.02], [1.37, 5.36, 2.18], [2.48, 1.57, 2.01], [7.84, 4.18, 10.73], [6.24, 7.29, 2.75], [10.07, 10.62, 3.4], [6.82, 0.28, 5.73], [10.1, 2.93, 7.8], [1.73, 9.05, 1.26], [7.51, 4.68, 7.77], [0.87, 2.71, 4.67], [9.58, 7.23, 2.08], [1.92, 8.63, 8.49], [3.81, 5.81, 4.2], [3.83, 1.78, 4.98], [7.42, 7.42, 10.37], [4.53, 9.38, 6.88]]}}, "density": {"method": "The volume that VASP's r²SCAN+rVV10 gave after the learned potential's quench.", "known_error": "It was 4% from the measured density (root mean square) in 45 oxide glasses and dense films.", "g_per_cm3": 6.62}, "thermal_conductivity": {"method": "Calculated by the harmonic theory of Allen and Feldman, in r²SCAN+rVV10 without spin, by our plane-wave PAW DFT code. That relaxed the cell's atoms again at its volume, to 0.003 eV/Å, and found its force constants by perturbation theory, at 500 eV and Γ. They were interpolated to 4×4×4 wavevectors, with the long-ranged forces of the Born charges. A mode's diffusivity sums its couplings to the others by the heat flux, and we gave that sum's delta function a Gaussian's standard deviation of 1 meV, which is four spacings of the lower half of the modes. The modes have Bose–Einstein statistics, and the structure is frozen at every temperature. Anharmonicity, the long free paths of sound waves, any electrons' heat and a film's interfaces are left out.", "known_error": "It usually reads low, and it failed its check on films. For about 55 bulk oxide glasses at room temperature, it gave a median 0.8 of the measured value, and 0.65 to 1.1 for eight in ten. About a quarter of those were measured as diffusivities, which we multiplied by our own heat capacities. For 19 oxide and nitride films the median was 0.8 too, but that range was 0.5 to 1.6, and it predicted the changes between one laboratory's films no better than assuming none. In–Zn and In–Ga–Zn oxides read 0.45 to 0.75, and no oxide of Hf or Zr could be checked. Other temperatures are nearly unchecked, and the cold values can be much lower still, as Si₃N₄'s was at 100 K.", "at_300_k_w_per_m_k": 0.789, "along_x_y_and_z_at_300_k_w_per_m_k": [0.793, 0.764, 0.81], "by_temperature_w_per_m_k": {"100 K": 0.436, "150 K": 0.576, "200 K": 0.673, "250 K": 0.741, "300 K": 0.789, "400 K": 0.848, "500 K": 0.88, "600 K": 0.899}}, "dielectric_response": {"method": "Perturbation theory in r²SCAN+rVV10 by our DFT code, on a shifted 2×2×2 mesh, with the ions' part from the harmonic modes at Γ. One soft mode can dominate that part in a cell.", "known_error": "These weren't themselves checked against measurements. In 356 oxide cells both constants were a median 2% above those of a method in VASP, whose static constant erred by about 25% against measured oxides. That one was 1.6 to 1.8 times too high for five of nine films with much La or Zr, and only 0.4 to 0.6 of the four highest measured constants, those of Nb₂O₅, SrTa₂O₆, LaLuO₃ and a bismuth borate.", "electronic_dielectric_constant": 4.33, "static_dielectric_constant": 15.0, "mean_born_charges_e": {"In": 3.4, "O": -2.1, "Sn": 4.03}}, "notes_on_the_results": {"remarks": ["2 of the 6 melts showed Bragg peaks at first, and ended amorphous only when cooled again, faster."]}, "run_times": ["r²SCAN+rVV10 relaxation, perturbation theory with a field and Allen–Feldman sums in our DFT code (98 atoms): 684 s on 16 vCPUs (AMD EPYC)."]}